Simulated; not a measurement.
{"formula": "LiYW2O8", "space_group": "P2/c", "property": "Seebeck coefficient against doping and temperature", "of": {"carriers": "holes"}, "method": {"name": "Boltzmann equation at a constant relaxation time, on r²SCAN's bands with spin–orbit coupling", "program": "The DFT code and BoltzTraP2 26.3.1", "known_error": "In our only tests with gaps over 1 eV in r²SCAN, on three oxides and TiCoSb, whose gaps reach 2.2 eV, it fell short of all 14 measured coefficients, typically by a third. Our checks add no k-points between the lines that a note describes, so a value can occasionally be off by several times what they show, above all where many bands cross near an edge, as in a supercell."}, "notes": ["Each mass is that of one parabolic band with as many holes and the same conductivity or Seebeck coefficient.", "The values without an axis are for grains of all orientations side by side. In so low a symmetry the axes are the conductivity's principal ones, which are found anew at each doping and temperature.", "While one sign of carrier conducts, the coefficient depends on how the relaxation time changes with energy, and not on its length. The second set of values has scattering in proportion to the density of states, which in doped crystals missed measurements by more, nearly always falling short, and sometimes had the wrong sign.", "Doping only moves the Fermi level in the static crystal's bands, which is crude at 10²¹ per cm³. Phonon drag and polarons are left out, and whether the crystal can be so doped or so heated isn't calculated.", "The remaining notes are on the crystal's structure and ground state.", "In a wide-gap oxide of Ti, V, Nb, Ta, Mo or W, the gap in r²SCAN is typically 0 to 15% below the measured edge of absorption, by our tests."], "caution": "Some of these results are doubtful; see the notes after them.", "values": {"net_doping_per_cm3": [1e+18, 1e+19, 1e+20, 1e+21], "seebeck_coefficient_microvolt_per_K": {"300 K": [669, 471, 277, 114], "600 K": [772, 574, 377, 190], "900 K": [829, 631, 433, 240]}, "seebeck_coefficient_with_scattering_by_density_of_states_microvolt_per_K": {"300 K": [607, 409, 214, 43], "600 K": [700, 502, 304, 115], "900 K": [760, 562, 364, 171]}, "seebeck_coefficient_by_axis_microvolt_per_K": {"best conducting": {"300 K": [664, 466, 272, 105], "600 K": [762, 564, 366, 179], "900 K": [821, 622, 425, 232]}, "second": {"300 K": [659, 461, 267, 110], "600 K": [769, 570, 374, 190], "900 K": [832, 633, 436, 244]}, "third": {"300 K": [718, 520, 324, 145], "600 K": [802, 604, 406, 211], "900 K": [842, 644, 446, 248]}}, "conductivity_over_relaxation_time_1e18_per_ohm_m_s": {"300 K": [0.008, 0.079, 0.78, 6.3], "600 K": [0.0049, 0.049, 0.48, 4.2], "900 K": [0.0033, 0.033, 0.32, 3.0]}, "conductivity_over_relaxation_time_by_axis_1e18_per_ohm_m_s": {"best conducting": {"300 K": [0.011, 0.11, 1.1, 8.5], "600 K": [0.0065, 0.065, 0.64, 5.4], "900 K": [0.0042, 0.042, 0.41, 3.7]}, "second": {"300 K": [0.0093, 0.093, 0.9, 6.7], "600 K": [0.0054, 0.054, 0.53, 4.5], "900 K": [0.0036, 0.036, 0.36, 3.3]}, "third": {"300 K": [0.0033, 0.033, 0.33, 3.6], "600 K": [0.0028, 0.028, 0.28, 2.6], "900 K": [0.0021, 0.021, 0.21, 1.9]}}, "fermi_level_below_the_valence_band_top_eV": {"300 K": [-0.14, -0.08, -0.02, 0.07], "600 K": [-0.35, -0.23, -0.11, 0.02], "900 K": [-0.59, -0.41, -0.23, -0.05]}, "conductivity_mass_in_electron_masses": {"300 K": [3.5, 3.6, 3.6, 4.5], "600 K": [5.7, 5.8, 5.8, 6.7], "900 K": [8.6, 8.6, 8.7, 9.5]}, "seebeck_mass_in_electron_masses": {"300 K": [3.9, 3.9, 3.9, 4.2], "600 K": [4.3, 4.3, 4.3, 4.4], "900 K": [4.5, 4.5, 4.5, 4.5]}, "highest_power_factor_over_relaxation_time_1e10_W_per_m_K2_s": {"300 K": 8.6, "600 K": 15, "900 K": 17}, "doping_at_that_power_factor_per_cm3": {"300 K": 6e+20, "600 K": 1e+21, "900 K": 1e+21}, "seebeck_coefficient_at_that_power_factor_microvolt_per_K": {"300 K": 146, "600 K": 190, "900 K": 240}, "gap_of_these_bands_eV": 4.03}, "structure": {"cell": {"a": 4.973, "b": 5.891, "c": 10.895, "beta": 113.89}, "sites": [["Li", "2e", 0, 0.2466, 0.25], ["Y", "2f", 0.5, 0.8113, 0.25], ["W", "4g", 0.266, 0.3204, 0.018], ["O", "4g", 0.1489, 0.3923, 0.5954], ["O", "4g", 0.2256, 0.1309, 0.1363], ["O", "4g", 0.2861, 0.1334, 0.893], ["O", "4g", 0.3515, 0.4132, 0.387]], "relaxed_in": "r²SCAN", "starting_structure": "a calculated one from the Materials Project"}, "ground_state": {"method": "r²SCAN", "program": "dft", "energy_above_hull_meV_per_atom": 0, "magnetic_order": "none"}, "notes_on_the_results": {"notes": ["The bands have a gap of 4.03 eV, against a gap of 4.05 eV without spin–orbit coupling.", "Within 0.3 eV of their top, the valence bands have maxima at the zone-boundary point k = (0.5, 0, 0) (one valley), at the zone-boundary point k = (0, 0.5, 0) (one valley, 0.12 eV lower), at the zone-boundary point k = (0, 0, 0.5) (one valley, 0.15 eV lower), at a point near k = (0.18, 0.5, 0.18) (2 valleys, 0.19 eV lower) and further off at other points. Here k is in the reciprocal axes of the conventional cell. Valleys with a barrier of under 15 meV between them count as one. Where two bands cross, the interpolation can make the crossing look like a valley.", "The sums count the calculated bands' states within 1.2 eV of the band edges, with BoltzTraP2's limit on the Fermi function's argument (fd._FD_XMAX) set to 60. For the second set, our script finds the mean squared velocity at each energy in bins of 0.005 meV, on up to eight randomly shifted k-meshes.", "BoltzTraP2 interpolated the bands from 1,242 k-points that symmetry leaves distinct, and misses further points near the edges by about 1 meV. The crystal's lattice planes lie up to 10.0 Å apart, so each k-point near a band edge was put on a line of 16 across the zone, at right angles to those planes. As a check, the sums were repeated with lines of half as many, and with a Fourier series that is smoother from one line to the next, each time with other random shifts. That changes the given tables of Seebeck coefficients and conductivities by 2% or less, with a coefficient's size taken as at least 86 μV/K and at most 500.", "The highest power factor is sought among the dopings of 10¹⁷ to 10²¹ per cm³ that give the coefficient the carriers' own sign, and leave the Fermi level within 0.5 eV of the gap. At 600 and 900 K it is still rising at one of those limits."]}, "run_times": {"this_property": ["r²SCAN+SOC single point with band energies, 3 runs (24 atoms, 36 k-points): from 14 s (bands at 5 k-points) to 49 s (bands at 96 k-points) on 16 vCPUs (AMD EPYC), summing to 1.7 min.", "r²SCAN+SOC single point with band energies, 6 runs (24 atoms, 36 k-points): from 92 s to 7.2 min (both of those: bands at 190 k-points) on 16 vCPUs (Intel Xeon), summing to 26 min.", "BoltzTraP2, band interpolation and Boltzmann transport, 3 runs (24 atoms, 26 bands): from 42 s (626 irreducible k-points) to 48 s (1,242 irreducible k-points) on 4 vCPUs (AMD EPYC), summing to 2.2 min.", "BoltzTraP2, band interpolation and search for valleys (24 atoms, 26 bands, 106 irreducible k-points): 2 s on 4 vCPUs (Intel Xeon).", "Together these used 7.4 vCPU-hours."]}}